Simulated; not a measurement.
{"fragment": "Al", "formula": "Al", "face": "Ir(111)", "about": "Part of a network of reactions for the thermal atomic layer deposition of Ir on itself. The slab was cut from the crystal at rev-vdW-DF2's lattice (a = 3.859 Å), and is 11.1 Å thick, with its lowest 67% of atoms held. In rev-vdW-DF2's tests of this slab with Cl, CO and an adatom, a finer k-mesh than the energies' moved an energy of adsorption by up to 0.02 eV (1.0%), a wider cell (where the site was the same) by 0.05 eV (2.3%), and more held layers by 0.06 eV (2.9%), where the percentages are of those energies' mean size.", "method": "Plane-wave PAW DFT. rev-vdW-DF2 made the structures and vibrations, from starts that learned potentials proposed, and r²SCAN+rVV10, optB88-vdW and RPBE are single points on those structures. optB88-vdW is close kin to rev-vdW-DF2, so their agreement shows little, and RPBE has no dispersion, so it binds large fragments too weakly. A star marks what is adsorbed. Each fragment is alone in its cell on a clean face, where a film that grows is crowded and rough. Energies are electronic, with no zero-point energy unless they say so. The slab is Ir96, with its lowest 64 atoms held, in a cell of 1.03 nm² by 25 Å, with a dipole correction. Its k-mesh is 2×2 shifted for structures and 3×3 shifted for energies, which are extrapolated from a Gaussian smearing of 0.2 eV. Each energy had a search for lower electronic states. rev-vdW-DF2's also tested for a magnet, and the other methods have spin only where it found one. Free molecules and solids were relaxed in rev-vdW-DF2 too, in cells and meshes of their own, and each method has one cutoff for them and the slab. Atoms count as bonded within 1.22 times the sum of their covalent radii plus 0.1 Å, and hollows of different stacking aren't told apart. Wavenumbers are with the slab held still, so by the reduced mass the stretch of a bond to one of its atoms is too low, by up to about half where that atom is much the lighter.", "search": "The learned potential PET-MAD relaxed 32 starts, which were made by docking it at random sites. Another learned potential relaxed 48 more starts. DFT relaxed 2 of the proposed structures.", "known_errors": ["Against 9 binding energies of H, O and small molecules on Ru, Rh and Ir, derived from measurements, the mean absolute error was 0.33 eV (29% of the mean size) in rev-vdW-DF2, 0.49 (43%) in r²SCAN+rVV10, 0.33 (29%) in optB88-vdW and 0.29 (25%) in RPBE. In rev-vdW-DF2, all of them were too strong. RPBE's error is mostly that of NH₃ and two alkanes, which it binds too weakly or not at all. In rev-vdW-DF2, 7 differences between them of over 0.2 eV (0.61 on average) were 25% off, and 100% had the right sign. So rev-vdW-DF2 missed our pass mark (0.2 eV and 25%, with differences under 50% off and 85% right in sign). Trends between faces are barely tested. No measured case had a halogen, a precursor or a large ligand, or was on Mo or a compound.", "A random 75 early fragments were searched again, about three times as hard and from another seed. In rev-vdW-DF2 that found a state over 0.1 eV lower (3% of a mean formation energy) in 6 of them, by at most 0.8 eV. The larger ones among them had had about 50 to 65 starts on PET-MAD, where later ones have 112."], "formation_energy_eV": {"reaction": "Al(solid) → Al*", "rev-vdW-DF2": -1.25, "r²SCAN+rVV10": -1.29, "optB88-vdW": -1.3, "RPBE": -0.91, "range": "0.39 eV, 33% of their mean size (0.05 eV without RPBE)", "signs": "agree"}, "in_rev-vdW-DF2": {"bonded": "Al to 3 Ir", "bonds_to_the_slab_Å": {"Al1–Ir(s)": [2.45, 2.46, 2.46]}, "bader_charge_e": 1.35, "work_function_eV": {"clean": 5.75, "with_it": 5.18}, "d_band_centre_of_the_bonded_atoms_when_clean_eV": -2.13, "largest_move_of_a_slab_atom_Å": 0.1, "wavenumbers_cm-1": "179 184 314", "poses_and_their_eV_above_it_on_the_structures_mesh": [["Al to 3 Ir", 0.0], ["Al to 3 Ir", 0.1]], "structure_Å": "Al1 0.00 0.00 1.86; Ir(s) -1.45 -0.82 0.05; Ir(s) 1.43 -0.83 0.05; Ir(s) -0.02 1.66 0.05"}, "run_times": ["a search for a fragment's poses with the learned potential PET-MAD (97 atoms): 51 s on 16 vCPUs (AMD EPYC).", "relaxations with a learned potential, and not DFT (97 atoms): 3 s on one shared H100.", "rev-vdW-DF2 relaxation of a slab, 3 runs (96 to 97 atoms): 58 to 90 s each on 16 vCPUs (AMD EPYC, Intel Xeon).", "rev-vdW-DF2 single point on a slab, with a search for lower electronic states, 3 runs (96 to 97 atoms): 31 to 459 s each on 16 vCPUs (AMD EPYC).", "r²SCAN+rVV10 single point on a slab, with a search for lower electronic states, 2 runs (96 to 97 atoms): 200 to 218 s each on 16 vCPUs (AMD EPYC).", "optB88-vdW single point on a slab, with a search for lower electronic states, 2 runs (96 to 97 atoms): 49 to 95 s each on 16 vCPUs (AMD EPYC, Intel Xeon).", "RPBE single point on a slab, with a search for lower electronic states, 2 runs (96 to 97 atoms): 59 to 86 s each on 16 vCPUs (AMD EPYC).", "rev-vdW-DF2 force constants of an adsorbate by finite differences in the DFT code (97 atoms): 144 s on 16 vCPUs (AMD EPYC)."]}